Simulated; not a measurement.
{"material": "amorphous Al₆₁Mg₁₇P₁₄Si₈ oxide", "nominal_atomic_percent": {"Al": 23.51, "Mg": 6.55, "O": 61.46, "P": 5.39, "Si": 3.08}, "how_its_cells_were_made": "The learned potential PET-MAD-S 1.6 cooled 6 melts of about 99 atoms (starting temperature 3200 to 3700 K) at 70 to 82 K/ps, with its pressure corrected to DFT's, to 45% of their starting temperature, and then to 300 K in a few ps. VASP, in r²SCAN+rVV10 without spin, then relaxed each glass's atoms and volume at 0 K. Springs kept the hot anions from pairing. So fast a quench leaves more disorder than a real glass has, and the composition may really crystallise or unmix.", "cell": "Number 2 of 6. One cell's values scatter about the glass's.", "atoms_in_the_cell": {"Al": 24, "Mg": 6, "O": 63, "P": 6, "Si": 3}, "structure": {"method": "A learned potential's quench, last relaxed in r²SCAN+rVV10 by our DFT code.", "cubic_cell_side_angstrom": 10.518, "positions_angstrom": {"Al": [[8.25, 3.31, 2.24], [2.01, 1.24, 8.38], [10.5, 0.87, 6.16], [3.93, 7.45, 8.42], [6.77, 9.12, 7.65], [6.52, 0.8, 2.21], [0.8, 6.07, 6.05], [8.21, 1.55, 4.63], [8.21, 1.01, 7.89], [3.66, 6.0, 0.6], [4.95, 1.46, 7.82], [6.0, 8.23, 10.07], [4.76, 4.45, 8.75], [1.48, 8.58, 4.98], [9.6, 8.66, 7.17], [0.38, 5.93, 0.95], [1.61, 0.39, 0.74], [8.75, 7.66, 9.98], [2.34, 3.1, 6.4], [1.08, 1.06, 3.92], [7.24, 3.52, 6.91], [6.49, 9.37, 4.29], [2.31, 6.67, 3.22], [5.32, 6.66, 3.17]], "Mg": [[1.57, 5.41, 8.7], [3.56, 5.75, 5.96], [3.65, 9.53, 2.76], [1.86, 3.44, 0.22], [7.62, 6.83, 5.34], [0.27, 8.87, 1.76]], "O": [[7.34, 2.05, 3.11], [1.01, 1.98, 7.04], [8.54, 3.79, 8.27], [8.64, 1.26, 9.55], [4.55, 3.14, 3.49], [3.29, 9.44, 4.74], [7.82, 10.39, 4.57], [2.22, 6.87, 5.13], [5.51, 10.23, 3.12], [2.28, 2.83, 1.97], [6.41, 3.33, 5.25], [2.75, 4.96, 3.61], [5.51, 1.56, 0.94], [3.28, 2.42, 7.83], [2.11, 6.27, 1.41], [0.22, 4.92, 4.88], [5.59, 9.17, 5.85], [4.02, 3.79, 5.8], [4.35, 0.76, 9.36], [6.03, 4.89, 9.82], [9.27, 2.33, 1.19], [7.06, 7.09, 0.48], [7.6, 4.65, 1.45], [6.56, 0.41, 7.75], [3.43, 0.2, 1.09], [10.01, 1.59, 4.57], [9.46, 10.45, 7.2], [4.36, 7.31, 10.21], [4.05, 0.4, 6.63], [4.35, 5.85, 7.72], [10.21, 0.09, 0.62], [5.19, 5.68, 1.65], [7.63, 8.86, 9.31], [8.19, 2.07, 6.42], [3.86, 7.54, 2.93], [2.1, 7.36, 8.78], [1.64, 1.65, 10.03], [5.76, 3.1, 7.87], [5.52, 9.67, 0.43], [0.57, 4.8, 10.19], [1.4, 0.15, 2.51], [3.43, 8.42, 6.91], [9.91, 7.38, 0.78], [10.2, 8.35, 8.84], [10.4, 5.12, 2.42], [6.55, 7.66, 3.88], [10.18, 5.65, 7.46], [2.16, 2.45, 4.55], [1.01, 10.31, 5.22], [5.29, 5.42, 4.52], [8.96, 6.43, 4.04], [1.66, 10.03, 8.27], [1.16, 8.06, 3.28], [7.74, 5.32, 6.7], [1.58, 9.14, 0.19], [1.94, 4.82, 6.83], [7.88, 0.21, 1.23], [8.42, 6.19, 9.04], [5.42, 8.37, 8.38], [3.33, 4.64, 9.92], [7.97, 8.22, 6.7], [8.79, 3.92, 3.8], [0.25, 7.86, 6.13]], "P": [[9.7, 5.16, 3.78], [4.07, 9.5, 6.06], [5.11, 3.88, 4.73], [8.98, 0.98, 0.5], [8.78, 5.25, 7.93], [4.71, 0.44, 0.28]], "Si": [[6.56, 5.53, 0.65], [1.27, 8.74, 9.17], [2.84, 3.4, 3.32]]}}, "density": {"method": "The volume that VASP's r²SCAN+rVV10 gave after the learned potential's quench.", "known_error": "It was 4% from the measured density (root mean square) in 45 oxide glasses and dense films.", "g_per_cm3": 2.96}, "thermal_conductivity": {"method": "Calculated by the harmonic theory of Allen and Feldman, in r²SCAN+rVV10 without spin, by our plane-wave PAW DFT code. That relaxed the cell's atoms again at its volume, to 0.003 eV/Å, and found its force constants by perturbation theory, at 500 eV and Γ. They were interpolated to 4×4×4 wavevectors, with the long-ranged forces of the Born charges. A mode's diffusivity sums its couplings to the others by the heat flux, and we gave that sum's delta function a Gaussian's standard deviation of 1.5 meV, which is four spacings of the lower half of the modes. The modes have Bose–Einstein statistics, and the structure is frozen at every temperature. Anharmonicity, the long free paths of sound waves, any electrons' heat and a film's interfaces are left out.", "known_error": "It usually reads low, and it failed its check on films. For about 55 bulk oxide glasses at room temperature, it gave a median 0.8 of the measured value, and 0.65 to 1.1 for eight in ten. About a quarter of those were measured as diffusivities, which we multiplied by our own heat capacities. For 19 oxide and nitride films the median was 0.8 too, but that range was 0.5 to 1.6, and it predicted the changes between one laboratory's films no better than assuming none. In–Zn and In–Ga–Zn oxides read 0.45 to 0.75, and no oxide of Hf or Zr could be checked. Other temperatures are nearly unchecked, and the cold values can be much lower still, as Si₃N₄'s was at 100 K.", "at_300_k_w_per_m_k": 1.21, "along_x_y_and_z_at_300_k_w_per_m_k": [1.19, 1.19, 1.26], "by_temperature_w_per_m_k": {"100 K": 0.506, "150 K": 0.769, "200 K": 0.966, "250 K": 1.11, "300 K": 1.21, "400 K": 1.35, "500 K": 1.43, "600 K": 1.48}}, "dielectric_response": {"method": "Perturbation theory in r²SCAN+rVV10 by our DFT code, on a shifted 2×2×2 mesh, with the ions' part from the harmonic modes at Γ. One soft mode can dominate that part in a cell.", "known_error": "These weren't themselves checked against measurements. In 356 oxide cells both constants were a median 2% above those of a method in VASP, whose static constant erred by about 25% against measured oxides. That one was 1.6 to 1.8 times too high for five of nine films with much La or Zr, and only 0.4 to 0.6 of the four highest measured constants, those of Nb₂O₅, SrTa₂O₆, LaLuO₃ and a bismuth borate.", "electronic_dielectric_constant": 2.63, "static_dielectric_constant": 7.73, "mean_born_charges_e": {"Al": 2.78, "Mg": 2.04, "O": -1.73, "P": 3.47, "Si": 3.12}}, "run_times": ["r²SCAN+rVV10 relaxation, perturbation theory with a field and Allen–Feldman sums in our DFT code (102 atoms): 375 s on 16 vCPUs (AMD EPYC)."]}